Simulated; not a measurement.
{"formula": "ZnSiP2", "space_group": "I-42d", "property": "relaxed structure and ground state", "method": {"name": "r²SCAN", "program": "VASP 6.6.1", "in_general": "The crystal is relaxed with density functional theory in VASP, a plane-wave PAW code, using r²SCAN, a meta-GGA functional, with spin. DFT starts from a learned potential's guess (PET-MAD or PET-OMat) where that lies near the starting structure, and from the starting structure too where the guess goes far. A few collinear magnetic orders are tried wherever a moment survives, and the relaxation keeps the starting symmetry unless such an order lowers it. All this is at 0 K, for perfectly ordered crystals, without zero-point energy, spin–orbit coupling, a Hubbard U or long-range dispersion forces. VASP gives the energies, forces and stresses, and our own optimiser moves the atoms and the cell, with the stress corrected for the finite cutoff."}, "values": {"volume_Å3_per_atom": 18.9, "density_g_per_cm3": 3.41, "formation_energy_eV_per_atom": -0.402, "cohesive_energy_eV_per_atom": 3.63, "band_gap_eV": 1.56, "least_direct_gap_eV": 1.56, "magnetic_order": "none"}, "structure": {"cell": {"a": 5.377, "c": 10.459}, "sites": [["Zn", "4a", 0, 0, 0], ["Si", "4b", 0, 0, 0.5], ["P", "8d", 0.2672, 0.25, 0.125]], "relaxed_in": "r²SCAN", "starting_structure": "a calculated one from the Open Quantum Materials Database", "before_relaxation": {"space_group": "I-42d", "cell": {"a": 5.412, "c": 10.493}, "sites": [["Zn", "4a", 0, 0, 0], ["Si", "4b", 0, 0, 0.5], ["P", "8d", 0.2675, 0.25, 0.125]]}}, "notes_on_the_results": {"notes": ["Relaxed ZnSiP₂: space group I-42d, 8 atoms in the primitive cell, 18.90 Å³ per atom, 3.41 g/cm³", "Neighbours: Zn has 4 P at 2.36 Å [ZnP₄ tetrahedron]. Si has 4 P at 2.25 Å [SiP₄ tetrahedron]. P has 2 Si at 2.25 Å and 2 Zn at 2.36 Å. The shortest Zn–Zn distance is 3.75 Å, Zn–Si 3.75 Å and Si–Si 3.75 Å.", "Formation energy: −0.402 eV per atom, from hcp Zn (space group P6_3/mmc), Si (space group Fd-3m) and black P (space group Cmce; measured enthalpies start from red P or else from white P, which lies higher).", "Magnetism: no moments survive from a start with parallel spins.", "Band gap (r²SCAN): 1.56 eV, direct, at Γ."]}, "run_times": {"this_calculation": ["VASP, r²SCAN single point, 2 runs (8 atoms): 69 s (32 k-points, spin-polarised, light settings) and 92 s (147 k-points) on 4 vCPUs (AMD EPYC).", "The learned potential PET-OMat, finite-difference Hessian to precondition DFT's relaxation (8 atoms): 11 s on 4 vCPUs (AMD EPYC).", "VASP, r²SCAN relaxation (8 atoms, 32 k-points, 2 steps): 1.8 min on 4 vCPUs (AMD EPYC).", "VASP, r²SCAN single point with band energies (8 atoms, 75 k-points, bands at 72 k-points): 4.1 min on 4 vCPUs (AMD EPYC).", "Together these used 35 vCPU-minutes."]}}